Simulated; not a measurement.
{"formula": "BeSnAsP", "space_group": "I2_12_12_1", "property": "point defect", "of": {"defect": "C on As's site"}, "method": {"name": "HSE06 supercell at one k-point, with the atoms held where r²SCAN left them after a search in PBEsol, and corrected for its size", "program": "VASP 6.6.1, with our DFT code for the band gap and the permittivities, and pydefect 0.10.1 for the correction"}, "notes": ["Charges from +1 to −1 were calculated, in a supercell of 48 atoms whose images lie 10.3 Å apart. There, at one mean-value k-point, away from Γ, VASP relaxed seven defect structures with PBEsol, and then, with r²SCAN, the best at each charge that the defect held. A relaxation stops, often at its first step in the second functional, once it is predicted to gain under 4 meV more in the first or 8 meV in the second, and that gain is counted. One that runs out of steps may have up to 50 meV left. The size correction (after Kumagai and Oba) uses a static permittivity of 12.4 to 12.6 by axis.", "Only the nearest neighbours are listed, so longer bonds may be left out.", "A shallow level's depth isn't the hybrid's own, since the model takes its mass and permittivity from the study in r²SCAN."], "caution": "Some of these results are doubtful; see the notes after them.", "structure": {"cell": {"a": 5.509, "b": 5.508, "c": 11.087}, "sites": [["Be", "4c", 0, 0.25, 0.1321], ["Sn", "4c", 0, 0.25, 0.6268], ["As", "4b", 0.25, 0.443, 0], ["P", "4a", 0.2026, 0, 0.25]], "relaxed_in": "r²SCAN", "starting_structure": "a calculated one from the Open Quantum Materials Database"}, "values": {"host_band_gap_eV": 1.38, "stable_charges": [0, -1], "transition_levels": [{"charges": "0/-1", "above_valence_band_eV": 0.03, "below_conduction_band_eV": 1.35, "kind": "shallow acceptor"}]}, "ground_state": {"method": "r²SCAN", "program": "our DFT code", "energy_above_hull_meV_per_atom": 8, "magnetic_order": "none"}, "notes_on_the_results": {"notes": ["VASP then ran HSE06 on two of the defect's structures and on the perfect cell, with the atoms held. Those are the states that were stable in r²SCAN or might become so, and the hybrid hasn't tested any other charge. The valence-band top is the perfect cell's highest level, moved by r²SCAN's step from its k-point to the true top, and the gap of 1.4 eV is HSE06's by our DFT code. These values leave out spin–orbit coupling, which narrows the ground state's gap by 0.04 eV.", "As the Fermi level rises through the gap, the defect's charge goes from 0 to −1. (0/−1) is shallow: no deeper state of its hole was found, and a hydrogen-like model with a calculated band mass of 0.3 free-electron masses binds it by roughly 0.026 eV. No positive state was found to be stable in the gap.", "Counting from the valence-band top, the study from r²SCAN's energies, in the same gap, has (0/−1) shallow, about 0.026 eV from the valence-band top by a hydrogen-like model.", "At a charge of −1, it has 2 Be at 1.84 Å and 2 Sn at 2.20 Å, where As had 2 Be at 2.27 Å and 2 Sn at 2.59 Å.", "In HSE06 some of the charge is in a band at a charge of 0, so that state is left out.", "These further numbers aren't settled. A state at a charge of 0 isn't counted, since some of the charge is in a band. If it is counted, then by HSE06's own states, at 0 and −1, (0/−1) lies 0.08 eV above the valence-band top. The energy of so spread a hole depends on the cell. At its one k-point, the perfect crystal's highest filled level lies 0.30 eV below the valence-band top, and the hole gains up to 0.13 eV by exchange with itself.", "The remaining notes are on the crystal's structure and ground state.", "At its size, the gap in r²SCAN is typically 20 to 40% too narrow, by our tests, and can be under half the real one."], "on_the_method": {"known_error": "Only two deep acceptors' levels were checked, which were 0.06 and 0.13 eV deeper than measured."}}, "run_times": {"this_property": ["Our DFT code, r²SCAN single point (8 atoms, 48 k-points): 8 s on 4 vCPUs (AMD EPYC).", "Our DFT code, HSE06 single point with band energies (8 atoms, 5×5×5 k-mesh, bands at 4 k-points): 99 s on 16 vCPUs (AMD EPYC).", "Our DFT code, r²SCAN single point with band energies (8 atoms, 128 k-points, bands at 4 k-points): 10 s on 4 vCPUs (AMD EPYC).", "Our DFT code, r²SCAN DFPT Γ-point phonons, permittivity and Born charges with their ground state (8 atoms, 128 k-points, 432-point k-mesh for the density and further k-points of its own for the field's response): 3.2 min on 16 vCPUs (AMD EPYC).", "pydefect, finite-size charge corrections, 7 runs: 2 s each on 4 vCPUs, summing to 14 s.", "Its runs, timed or not, include those on the perfect crystal, and the semilocal search for the defect's structures."]}}